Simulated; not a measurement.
{"what": "The least recoil energy that knocks CuCl off a surface, as in sputtering and in the ion step of plasma atomic layer etching", "surface": "bare Cu(100), then modified (added Cl: 12 in the cell, or 11.8 per nm²)", "kick": "It's given to the group CuCl, led by its Cu, with ligands that it shared with its neighbours, along the outward normal. All its atoms get the same velocity, whereas a real collision usually hits one. Of a recoil of the Cu alone, only 64% would be the motion of the group as a whole, so its threshold could be quite different.", "series": "Other records change the material, its ending, the modifier, its coverage, the kicked atoms or the angle.", "method": "Born–Oppenheimer molecular dynamics in plane-wave PAW DFT, with r²SCAN in VASP, a cutoff of 400 eV and no dipole correction. It has a shifted 2×2 mesh, Gaussian smearing of 0.2 eV, whose free energy it follows, and the PAW files Cl and Cu.", "search": "The kicked atoms are given one common velocity, and the rest start still, at 0 K. Velocity Verlet moves them on VASP's forces, with no thermostat and a time step that keeps each move under about 0.1 Å. As bonds stretch, the electrons are solved again from spin-polarised starts, and a lower state is taken. A trial near the threshold then goes back to about where that state became the lower. The energy that it still gains is added to the outward motion of the kicked atoms and their ligands. A trial ends once the leading atom has turned back, or has come clear, with whatever it carries, by 2.5 Å more than the covalent radii's sum and at least 4 Å, or by 0.8 Å less once it's over the whole slab and pulled by under 0.2 eV/Å. One that does neither in 1.6 ps or 700 steps, or that nears the slab's next image, counts as not leaving. One that is clear counts as leaving if it has energy to spare. That is its kinetic energy along the normal, less the binding that remains and the numerical drift of the total energy, of which a hot molecule, or one with atoms that weren't kicked, is charged only its rise's share. The binding comes from the slab and the fragment calculated apart, each neutral and as it stands. Kicks are tried until one that takes it off and one that doesn't lie within 6%. That assumes that a stronger kick never does less, which can fail where the atom runs into others or can take them with it.", "limits": "This is one site and one direction, and counts only the first flight. What leaves is taken to be neutral, and the electrons stay in their lowest state that was found. Their total spin is free to change, which a real flight may be too quick for, and would then cost more. There are no vibrations, which would spread the threshold, and no spin–orbit coupling, which would lower it for a heavy open-shell atom. It isn't the ion energy at which sputtering begins, since an ion passes on only part of its energy, and that has to be turned outwards.", "check_against_measurements": "Three thresholds in r²SCAN were checked against electron-beam damage. A threshold's largest part is the energy to free an atom, which was checked by 24 elements' cohesive energies, without zero-point or spin–orbit terms. In r²SCAN those are a mean of 0.36 eV (6%) off, and the differences between elements 0.51 eV (25%), of which 94% have the right sign. The three thresholds meet the marks that were set beforehand, but those differences miss theirs, of 20%, so a comparison between elemental solids is rough. Cu's own cohesive energy is 3.86 eV, 10.7% over the measured one (Kittel, 2005). Its bonds to other elements weren't checked.", "slab": "Cu₈₀Cl₁₂, over 101 Å². The slab was cut from the bulk crystal, with 5 atomic layers. The lowest 2 are held at the bulk's places. The modified layer is the lowest, in r²SCAN+rVV10 in our DFT code, of those that learned potentials proposed after 19,645 trial structures. A plasma leaves a layer that is less ordered, and often thicker. Its lattice is r²SCAN+rVV10's, from our DFT code. Its free atoms were relaxed in r²SCAN in VASP, to a largest force of 0.03 eV/Å.", "threshold_in_r²SCAN": {"no_threshold": "The search was stopped unfinished, for want of computing time. A kick of 5.78 eV didn't take the Cu off."}, "the_kicked_atoms": {"about": "In r²SCAN, before the kick. Bonds are judged by distance, up to 1.25 times the covalent radii's sum, but none is counted between a compound's cations, and only one for an H on a non-metal. Bader's charges scatter by about 0.1 e between like atoms.", "kicked_mass_Da": 99.0, "depth_of_the_Cu_under_the_highest_atom_Å": 0.68, "bonds_to_the_rest_Å": {"Cu–Cu": [2.5, 2.6], "Cu–Cl": [2.2, 2.38], "Cl–Cu": [2.19]}, "bonds_within_the_group_Å": {"Cu–Cl": [2.17]}, "Bader_charges_e": {"the_kicked_Cu": 0.62, "the_whole_group": 0.09, "mean_of_the_atoms_that_hold_it": {"Cl": -0.53, "Cu": 0.58}}}, "frozen_removal_energy": {"about": "The energy to take the kicked atoms far away with every atom frozen, theirs and the slab's, as single points on the r²SCAN structure. The slab and the free atoms are each neutral, and each the lowest that a few starting spins led to. The other methods start from r²SCAN's electronic states, and only rVV10 has long-range dispersion. Nothing relaxes, so it's more than a desorption energy.", "eV": {"r²SCAN": 3.91, "r²SCAN+rVV10": 4.21, "PBEsol": 4.03, "RPBE": 2.64}, "the_methods": "agree that it costs energy", "spread_eV": 1.57, "spread_%_of_r²SCAN's": 40.1, "moments_in_r²SCAN_μB": {"free CuCl": 0, "the slab that is left": 0.01}}, "trials_in_r²SCAN": [{"kick_eV": 5.78, "outcome": "Cu₃Cl₄ comes clear, but would fall back", "after_fs": 812, "steps_calculated": 218, "highest_rise_of_the_group's_centre_Å": 8.85, "kinetic_energy_along_the_normal_eV": 0.28, "binding_that_remains_eV": 0.55, "spare_eV": -0.3, "gained_by_changes_of_spin_state_eV": 0.02, "drift_of_the_total_energy_%_of_the_kick": 1.1}], "tests_of_the_method": {"The frozen removal energy in r²SCAN on a Γ-centred 3×3 mesh": {"eV": 3.93, "difference_eV": 0.02, "difference_%": 0.5}}, "structure": {"about": "In Å, with atoms counted from 0.", "cell": [[10.07, 0.0, 0.0], [0.0, 10.07, 0.0], [0.0, 0.0, 25.8]], "symbols": ["Cu", "Cu", "Cu", "Cu", "Cu", "Cu", "Cu", "Cu", "Cu", "Cu", "Cu", "Cu", "Cu", "Cu", "Cu", "Cu", "Cu", "Cu", "Cu", "Cu", "Cu", "Cu", "Cu", "Cu", "Cu", "Cu", "Cu", "Cu", "Cu", "Cu", "Cu", "Cu", "Cu", "Cu", "Cu", "Cu", "Cu", "Cu", "Cu", "Cu", "Cu", "Cu", "Cu", "Cu", "Cu", "Cu", "Cu", "Cu", "Cu", "Cu", "Cu", "Cu", "Cu", "Cu", "Cu", "Cu", "Cu", "Cu", "Cu", "Cu", "Cu", "Cu", "Cu", "Cu", "Cu", "Cu", "Cu", "Cu", "Cu", "Cu", "Cu", "Cu", "Cu", "Cu", "Cu", "Cu", "Cu", "Cu", "Cu", "Cu", "Cl", "Cl", "Cl", "Cl", "Cl", "Cl", "Cl", "Cl", "Cl", "Cl", "Cl", "Cl"], "positions": [[1.259, 1.259, 2.0], [1.259, 3.776, 2.0], [1.259, 6.294, 2.0], [1.259, 8.811, 2.0], [3.776, 1.259, 2.0], [3.776, 3.776, 2.0], [3.776, 6.294, 2.0], [3.776, 8.811, 2.0], [6.294, 1.259, 2.0], [6.294, 3.776, 2.0], [6.294, 6.294, 2.0], [6.294, 8.811, 2.0], [8.811, 1.259, 2.0], [8.811, 3.776, 2.0], [8.811, 6.294, 2.0], [8.811, 8.811, 2.0], [2.518, 2.518, 3.78], [2.518, 5.035, 3.78], [2.518, 7.552, 3.78], [2.518, 0.0, 3.78], [5.035, 2.518, 3.78], [5.035, 5.035, 3.78], [5.035, 7.552, 3.78], [5.035, 0.0, 3.78], [7.552, 2.518, 3.78], [7.552, 5.035, 3.78], [7.552, 7.552, 3.78], [7.552, 0.0, 3.78], [0.0, 2.518, 3.78], [0.0, 5.035, 3.78], [0.0, 7.552, 3.78], [0.0, 0.0, 3.78], [3.765, 3.779, 5.583], [3.774, 6.281, 5.582], [3.794, 8.801, 5.568], [3.789, 1.273, 5.571], [6.296, 3.778, 5.579], [6.29, 6.301, 5.586], [6.316, 8.812, 5.584], [6.309, 1.259, 5.588], [8.804, 3.777, 5.583], [8.805, 6.292, 5.578], [8.82, 8.827, 5.595], [8.82, 1.258, 5.597], [1.245, 3.774, 5.589], [1.254, 6.289, 5.589], [1.249, 8.807, 5.581], [1.249, 1.265, 5.588], [5.014, 5.037, 7.391], [5.022, 7.571, 7.387], [5.087, -0.002, 7.377], [5.019, 2.516, 7.357], [7.545, 5.037, 7.37], [7.55, 7.577, 7.409], [7.589, 0.016, 7.435], [7.535, 2.501, 7.428], [-0.002, 5.04, 7.417], [-0.014, 7.559, 7.369], [0.017, 0.009, 7.467], [-0.04, 2.536, 7.404], [2.488, 5.019, 7.416], [2.518, 7.529, 7.369], [2.615, -0.022, 7.246], [2.497, 2.527, 7.392], [6.276, 6.299, 9.159], [6.252, 8.837, 9.214], [6.153, 1.303, 9.208], [6.263, 3.797, 9.159], [8.786, 6.304, 9.168], [8.864, 8.784, 9.229], [8.821, 1.269, 9.26], [8.782, 3.776, 9.214], [1.213, 6.43, 9.197], [3.709, 8.859, 9.21], [2.141, 2.41, 13.206], [1.217, 3.735, 9.211], [3.753, 6.32, 9.179], [2.808, 10.147, 13.828], [0.404, 0.479, 13.117], [3.77, 3.7, 9.169], [-0.701, -0.015, 11.101], [1.295, 8.661, 13.818], [2.504, 2.91, 10.903], [7.426, 2.654, 10.825], [11.886, 10.363, 9.241], [9.972, 5.112, 10.805], [2.518, 7.452, 10.774], [5.024, 5.077, 10.785], [-0.012, 2.608, 13.45], [7.422, 7.467, 10.817], [4.124, 11.817, 13.881], [5.026, 10.095, 10.751]], "held_atoms": [0, 1, 2, 3, 4, 5, 6, 7, 8, 9, 10, 11, 12, 13, 14, 15, 16, 17, 18, 19, 20, 21, 22, 23, 24, 25, 26, 27, 28, 29, 30, 31], "kicked_atoms": [74, 88], "direction_of_the_kick": [0, 0, 1], "moves_of_over_0.2_Å_by_the_end_of_the_trial_at_5.78_eV": {"Cu 58": [0.01, 0.03, -0.27], "Cu 62": [-0.08, -0.01, 0.29], "Cu 65": [0.19, -0.09, 0.06], "Cu 66": [0.2, -0.04, -0.04], "Cu 69": [0.11, 0.1, -0.36], "Cu 70": [0.22, -0.05, -0.2], "Cu 73": [0.14, -0.22, 0.17], "Cu 74": [0.18, -3.47, 8.01], "Cu 76": [0.14, -0.16, 0.11], "Cu 77": [-1.22, -0.66, 4.61], "Cu 78": [-0.44, 0.49, 2.74], "Cl 80": [0.38, 1.13, 2.7], "Cl 81": [-1.5, 1.68, 3.96], "Cl 82": [0.4, 0.13, -0.01], "Cl 83": [0.38, -0.51, -0.09], "Cl 84": [-0.73, -0.17, 0.22], "Cl 86": [0.12, -0.24, 0.19], "Cl 87": [1.12, 0.16, 0.27], "Cl 88": [2.9, -2.78, 9.58], "Cl 89": [0.97, 0.75, 0.05], "Cl 90": [-2.32, -4.13, 5.71]}}, "run_times": ["r²SCAN relaxation in VASP, 2 runs (92 atoms): 2,236 to 3,797 s each on 32 vCPUs (AMD EPYC, Intel Xeon).", "single point in VASP (r²SCAN), 5 runs (85 to 92 atoms): 445 to 3,290 s each on 32 vCPUs (AMD EPYC, Intel Xeon).", "single points of a free atom or molecule in VASP, in several spin states (r²SCAN), 2 runs (2 to 7 atoms): 90 to 632 s each on 16 vCPUs (AMD EPYC, Intel Xeon).", "a leg of a r²SCAN trajectory in VASP, 18 runs (92 atoms): 4,564 to 12,429 s each on 32 vCPUs (AMD EPYC, Intel Xeon).", "single points in VASP (r²SCAN, r²SCAN+rVV10, PBEsol, RPBE), 2 runs (90 to 92 atoms): 795 to 1,011 s each on 32 vCPUs (AMD EPYC).", "single points of a free atom or molecule in VASP, in several spin states (r²SCAN, r²SCAN+rVV10, PBEsol, RPBE) (2 atoms): 113 s on 16 vCPUs (AMD EPYC).", "r²SCAN single point in VASP, with Bader's charges by critic2 (92 atoms): 521 s on 32 vCPUs (Intel Xeon)."]}